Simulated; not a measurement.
{"formula": "HoCrBr6", "space_group": "C2", "property": "magnetic ground state among collinear orders", "method": {"name": "r²SCAN+U+rVV10 (U = 1 eV on Cr)", "program": "our DFT code", "known_error": "On oxides and halides with a U in our tests, it told rightly whether a magnet has a net moment or is an antiferromagnet in 158 of 184, missed measured ordered moments by 0.3 μB on average, and gave an order to 10 of 11 that really have none. Its competing phases and elements may have used any of our builds. Put on one zero, their energies agreed within 0.13 meV per atom in nine of ten, but about one magnetic run in fifty ended in another state."}, "notes": ["The moments are spins alone, and a site's is that within a sphere whose radius is about 0.4 of its atom's shortest bond.", "Ho is calculated as trivalent, with its 4f electrons held in the core, so their moment and levels are left out. Its PAW file is pslibrary's, regenerated with an added f projector that was set by agreement with VASP.", "In our tests on five chlorides and bromides, the gap in r²SCAN with a U was up to 1.5 eV too narrow."], "caution": "Some of these results are doubtful; see the notes after them.", "structure": {"cell": {"a": 6.684, "b": 11.565, "c": 6.61, "beta": 109.46}, "sites": [["Ho", "2a", 0, 0, 0], ["Cr", "2a", 0, 0.3326, 0], ["Br", "4c", 0.2279, 0.3325, 0.7629], ["Br", "4c", 0.2296, 0.1799, 0.2445], ["Br", "4c", 0.2322, 0.4853, 0.2415]], "relaxed_in": "r²SCAN+U+rVV10 (U = 1 eV on Cr)", "starting_structure": "a calculated one from the Open Quantum Materials Database"}, "values": {"magnetic_order_without_4f_moments": "ferromagnetic", "kind_of_order_is_decided_in_this_method": false, "net_moment_without_4f_moments_μB_per_formula_unit": 3.0, "magnetisation_without_4f_moments_T": 0.15, "site_moments_without_4f_moments_μB": {"Cr": 2.91}, "list_of_orders": [{"order": "parallel spins", "energy_meV_per_magnetic_atom": 0}, {"order": "spins opposed in all of the Cr–Cr pairs at 6.61 Å and none at 6.68 Å", "energy_meV_per_magnetic_atom": 0.1}, {"order": "spins opposed in none of the Cr–Cr pairs at 6.61 Å and 2/3 at 6.68 Å", "energy_meV_per_magnetic_atom": 0.5}, {"order": "spins opposed in all of the Cr–Cr pairs at 6.61 Å and 2/3 at 6.68 Å", "energy_meV_per_magnetic_atom": 0.9}]}, "ground_state": {"method": "r²SCAN+U+rVV10", "program": "our DFT code", "energy_above_hull_meV_per_atom": 20}, "notes_on_the_results": {"notes": ["By their coarse meshes of k-points, the list's energies can be several meV off.", "The magnetic order is undecided, since the lowest states are too close to rank with confidence. One of them has opposed spins and no net moment, and the values are for another.", "This is the lowest state found from seven collinear starts. The list's distances and energies, per Cr, are from rougher runs with fewer k-points, on the structure relaxed from parallel spins. With the full k-points, and relaxed only where that promised a gain, the best other state lies 0.1 meV per Cr higher. The gap depends on the order: in r²SCAN+U+rVV10 and on the same k-points, another state, with opposed spins and no net moment, has a gap that is 0.19 eV wider. The list leaves out the state without moments, which lies at +3268."]}}